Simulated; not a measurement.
{"formula": "YAuGe", "space_group": "P6_3mc", "property": "the elastic constants, and the bulk, shear and Young's moduli, in a hybrid", "method": {"name": "small strains in a hybrid, starting from the crystal as relaxed in HSEsol", "program": "dft", "run_in": "HSEsol", "as_run": ["The DFT code strained the relaxed crystal in HSEsol. Its stresses are corrected for a coarse k-mesh by runs of r²SCAN. r²SCAN has next to no gap there, so a second coarse mesh checks that correction."], "by_quantity": ["bulk modulus: HSEsol, Hill's mean"], "in_general": "The crystal is strained slightly along each independent direction, in the hybrid that relaxed it and its own magnetic order. Each cell's atoms are relaxed on a coarse k-mesh, and r²SCAN's change of stress on a fine one corrects for that, except in a magnetic or correlated insulator, or where a strain nearly closes r²SCAN's gap. The moduli are Hill's means at 0 K. The DFT code relaxes the crystal and each strained cell's atoms, and gives the stresses. Our own scripts combine them and fit the constants.", "caveats": ["Those differ slightly, which adds to the error of any difference between the runs, and can by itself fail a check."]}, "values": {"bulk_modulus_in_GPa": 109, "shear_modulus_in_GPa": 61, "Young's_modulus_in_GPa": 153}, "structure": {"cell": {"a": 4.404, "c": 7.221}, "sites": [["Y", "2a", 0, 0, 0], ["Au", "2b", "1/3", "2/3", 0.2138], ["Ge", "2b", "1/3", "2/3", 0.7947]], "relaxed_in": "HSEsol", "starting_structure": "a measured one from the Crystallography Open Database"}, "notes_on_the_results": {"notes": ["The DFT code strained the relaxed crystal in HSEsol. Its stresses are corrected for a coarse k-mesh by runs of r²SCAN. r²SCAN has next to no gap there, so a second coarse mesh checks that correction.", "Elastic constants in GPa (atoms relaxed under strains of about 2%, x along a and y in the plane of a and b): C₁₁ = 210, C₁₂ = 99.5, C₁₃ = 63.5, C₃₃ = 142, C₄₄ = 69.7.", "A polycrystal, by Hill's mean: bulk modulus 109 GPa, shear modulus 60.5 GPa, Young's modulus 153 GPa, Poisson's ratio 0.27.", "With 245 k-points on the coarse mesh in place of 144, the bulk and shear moduli are 109 and 60.7 GPa, and single strains' stiffnesses move by up to 1%.", "Held at HSEsol's lattice and not its own, and with its atoms relaxed, r²SCAN gives a bulk modulus of 117 GPa and a shear modulus of 57.2 GPa."], "on_the_method": {"caveats": ["With 245 k-points on the coarse mesh in place of 144, the bulk and shear moduli are 109 and 60.7 GPa, and single strains' stiffnesses move by up to 1%."]}}, "run_times": {"this_calculation": ["r²SCAN relaxation in a fixed cell for the elastic constants, 5 runs (6 atoms, 2,250 k-points): from 18 s (3 steps) to 2.2 min (6 steps) on 16 vCPUs (AMD EPYC), summing to 5.7 min.", "HSEsol relaxation in a fixed cell for the elastic constants, 4 runs (6 atoms, 144 k-points, 4 steps): 49 s to 2.2 min each on 16 vCPUs (AMD EPYC), summing to 6.3 min.", "r²SCAN single point for the elastic constants, 8 runs (6 atoms): from 20 s (144 k-points) to 45 s (245 k-points) on 4 vCPUs (Intel Xeon), summing to 3.8 min.", "r²SCAN single point for the elastic constants, 2 runs (6 atoms, 2,250 k-points): 57 to 59 s each on 4 vCPUs (Intel Xeon).", "r²SCAN single point for the elastic constants, 2 runs (6 atoms, 2,250 k-points): 18 to 26 s each on 16 vCPUs (AMD EPYC).", "HSEsol single point for the elastic constants, 4 runs (6 atoms, 245 k-points): 29 to 89 s each on 16 vCPUs (AMD EPYC), summing to 3.6 min.", "Together these used 4.7 vCPU-hours."]}}